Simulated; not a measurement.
{"formula": "Hf2ZrNi2Pd2P4", "space_group": "Pm", "property": "orbital make-up of the electronic states", "method": {"name": "r²SCAN, with Löwdin's projections of the states", "program": "our DFT code", "known_error": "In our tests on 61 crystals, our DFT code and VASP agreed within 0.05 eV on a centre and 1 point on a share nine times in ten, but another choice of orbitals often changes a share by 10 to 60% of itself, and typically moves a centre by 0.1 eV, or by 0.3 for an early metal's d and 0.7 for a metal's p."}, "notes": ["Our DFT code projects the states on free atoms' orbitals, made orthogonal by Löwdin's method, and our own script averages over energy, so counts and shares are approximate.", "A shell's centre is the mean energy of the middle 80% of its filled states, over all its element's atoms, and its marks are the means around their 10% and 90% points. Its count includes its share of the bonds, so a formally empty shell has one too.", "Energies are from the Fermi level, and states are counted down to −12 eV, or −17 for Hf 5d, Zr 4d and P 3p. A shell may have gaps between its marks, so its centre is a mean and needn't be a level. Weight in a distant band can pull a mark far out, and the centre too.", "Densities of states are of both spins, and are converged to about 5%, except beside narrow peaks and in dips. Those at the Fermi level are averaged over about 0.1 eV, so beside a steep edge they take in its tail.", "The rest of the states lies in shells that aren't named, such as most elements' outer s, or in no orbital, as between the atoms. Most metals' empty p shells aren't projected on, so their neighbours' counts and shares take in part of that weight.", "These states are calculated without spin–orbit coupling, which would split Hf 5d."], "structure": {"cell": {"a": 6.408, "b": 3.742, "c": 7.154, "beta": 91.22}, "sites": [["Hf", "1a", 0, 0, 0], ["Hf", "1b", 0.4489, 0.5, 0.5287], ["Zr", "1a", 0.5057, 0, 0.1506], ["Ni", "1a", 0.6108, 0, 0.78], ["Ni", "1b", 0.348, 0.5, 0.8936], ["Pd", "1a", 0.1202, 0, 0.4101], ["Pd", "1b", 0.8247, 0.5, 0.2789], ["P", "1a", 0.2423, 0, 0.7293], ["P", "1a", 0.7282, 0, 0.4816], ["P", "1b", 0.2179, 0.5, 0.1964], ["P", "1b", 0.7139, 0.5, 0.937]], "relaxed_in": "r²SCAN", "starting_structure": "a calculated one from the Open Quantum Materials Database"}, "values": {"filled_shells": {"Hf 5d": {"electrons_per_atom": 3.1, "centre_eV": -3.54, "lower_mark_eV": null, "upper_mark_eV": -0.9}, "Zr 4d": {"electrons_per_atom": 3.2, "centre_eV": -3.41, "lower_mark_eV": null, "upper_mark_eV": -0.9}, "Ni 3d": {"electrons_per_atom": 8.9, "centre_eV": -2.66, "lower_mark_eV": -4.7, "upper_mark_eV": -1.2}, "Pd 4d": {"electrons_per_atom": 9.2, "centre_eV": -4.02, "lower_mark_eV": -6.0, "upper_mark_eV": -1.9}, "P 3p": {"electrons_per_atom": 3.8, "centre_eV": -4.66, "lower_mark_eV": -6.9, "upper_mark_eV": -1.4}}, "states_at_the_fermi_level_per_eV_per_atom": 0.17, "mean_states_per_eV_per_atom_in_ranges_from_the_fermi_level": {"−1.5 to 0 eV": 0.47, "−0.3 to 0 eV": 0.14, "0 to 0.3 eV": 0.36, "0 to 1.5 eV": 0.45}, "shares_at_the_fermi_level_percent": {"Hf 5d": 25, "Ni 3d": 23, "Zr 4d": 19, "P 3p": 16, "Pd 4d": 9, "the rest": 7}, "states_at_the_fermi_level_per_eV_per_atom_of_its_element": {"Hf 5d": 0.23, "Zr 4d": 0.35, "Ni 3d": 0.22, "Pd 4d": 0.087, "P 3p": 0.075}}, "ground_state": {"method": "r²SCAN", "program": "our DFT code", "energy_above_hull_meV_per_atom": 46, "magnetic_order": "none"}, "notes_on_the_results": {"notes": ["Part of Hf 5d lies far down, among the s bands, which pull its lower mark down to −9.0 eV, so that isn't given as a value.", "Part of Zr 4d lies far down, among the s bands, which pull its lower mark down to −8.4 eV, so that isn't given as a value.", "Within 1.5 eV of the Fermi level the density of states, per eV and atom and averaged over about 0.1 eV, is highest (0.95) at −0.85 eV. Within 1.5 eV of the Fermi level it is lowest (0.12) at −0.10 eV."]}, "run_times": {"this_property": ["Our DFT code, r²SCAN single point with density of states (11 atoms, 300 k-points, 1,620-point k-mesh for the density of states): 83 s on 16 vCPUs (AMD EPYC)."]}}